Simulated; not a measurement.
{"formula": "Ra2MgPtO6", "space_group": "Fm-3m", "property": "band gap", "method": {"name": "HSE06, without phonons or spin–orbit coupling", "program": "The DFT code, with its own PAW data", "known_error": "In our one test on a magnet of a 4d or 5d metal HSE06's gap was about 2 eV wider than the measured one, and in 44 magnetic insulators of 3d metals it missed by 0.7 eV on average."}, "notes": ["HSE06 with spin–orbit coupling isn't set up here for magnets.", "Spin–orbit coupling, which is left out, may change this gap.", "The remaining notes are on the crystal's structure and ground state.", "Nearly all the compounds of Ra from which the hull is built are copies of like elements' compounds, so a missing competing phase is likelier than usual.", "Without a U, r²SCAN can turn an insulating oxide or halide with moments into a metal.", "The magnetic orders were compared without spin–orbit coupling, which is strong on Pt, and can change which is lowest.", "r²SCAN can give a metal moments that are too large, or that the real one lacks, and can choose the wrong order."], "caution": "Some of these results are doubtful; see the notes after them.", "values": {"band_gap_eV": 0.51, "gap_type": null, "least_direct_gap_eV": null, "band_gap_with_spin_orbit_eV": null, "sizes_of_the_largest_moments_within_atomic_spheres_μB": {"Pt": 0.68, "O": 0.19}}, "structure": {"cell": {"a": 8.212}, "sites": [["Ra", "8c", 0.25, 0.25, 0.25], ["Mg", "4a", 0, 0, 0], ["Pt", "4b", 0.5, 0.5, 0.5], ["O", "24e", 0.2596, 0, 0]], "relaxed_in": "r²SCAN", "starting_structure": "a guess, made by putting other elements into another crystal's structure, with its cell estimated from like compounds, by learned potentials and a fit to DFT's volumes"}, "ground_state": {"method": "r²SCAN", "program": "dft", "energy_above_hull_meV_per_atom": 11, "band_gap_eV": 0.0, "band_gap_with_spin_orbit_eV": 0.0, "magnetic_order": "ferromagnetic"}, "notes_on_the_results": {"notes": ["By itself the majority spin has a gap of 3.36 eV, and the minority spin one of 0.51.", "The band edges were sought over the whole zone, but the least direct gap wasn't.", "HSE06's state is the lowest that the DFT code found in a search among other orbitals, spin states and valences, in the ground state's cell and magnetic order.", "It lies 8.6 meV per atom below the state that HSE06 reaches without a search, which has no gap.", "Its electrons have less symmetry than the structure, which wasn't relaxed in that state.", "A distortion would probably widen the gap.", "The search can miss a lower state, and doesn't try orders of the charges or orbitals that need a larger cell.", "The gap is from a k-mesh of 125 points, and changes by under 1% on one of 343.", "HSE06 can hold up moments and open a false gap in a compound of a 4d or 5d metal that is really a metal, as many ruthenates and molybdates are.", "The structure was relaxed as a metal's, since r²SCAN leaves it no gap.", "The remaining notes are on the crystal's structure and ground state.", "By the formula's charges, its Pt has four 5d electrons, and in an octahedron spin–orbit coupling usually leaves such an ion with no moment (J = 0). So the real crystal may well have no moments on Pt, and no order of them. In our tests K₂OsBr₆ and Ba₂YIrO₆ kept their moments even with the coupling, though both are really non-magnetic (Warzanowski et al., doi:10.1103/PhysRevB.108.125120, 2023; and Hammerath et al., arXiv:1707.06027, 2017)."]}, "run_times": {"this_property": ["HSE06 single point (10 atoms, 5×5×5 k-mesh, spin-polarised): 36 s on 16 vCPUs (Intel Xeon).", "HSE06 search for a lower state of the electrons (10 atoms, 5×5×5 k-mesh, spin-polarised): 17 min on 16 vCPUs (Intel Xeon).", "HSE06 single point with a search for the band edges (10 atoms, 5×5×5 k-mesh, spin-polarised): 55 s on 16 vCPUs (Intel Xeon).", "HSE06 single point with a search for the band edges, on a denser k-mesh (10 atoms, 7×7×7 k-mesh, spin-polarised): 2.5 min on 16 vCPUs (Intel Xeon).", "Together these used 5.7 vCPU-hours."]}}